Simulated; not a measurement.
{"formula": "BaYAgS3", "space_group": "Cmcm", "property": "orbital make-up of the electronic states", "method": {"name": "r²SCAN, with Löwdin's projections of the states", "program": "our DFT code", "known_error": "In our tests on 61 crystals, our DFT code and VASP agreed within 0.05 eV on a centre and 1 point on a share nine times in ten, but another choice of orbitals often changes a share by 10 to 60% of itself, and typically moves a centre by 0.1 eV, or by 0.3 for an early metal's d and 0.7 for a metal's p."}, "notes": ["Our DFT code projects the states on free atoms' orbitals, made orthogonal by Löwdin's method, and our own script averages over energy, so counts and shares are approximate.", "A shell's centre is the mean energy of the middle 80% of its filled states, over all its element's atoms, and its marks are the means around their 10% and 90% points. Its count includes its share of the bonds, so a formally empty shell has one too.", "Energies are from the valence-band top, and states are counted down to −12 eV, or −17 for Ba 5p, Y 4d and S 3p. A shell may have gaps between its marks, so its centre is a mean and needn't be a level. Weight in a distant band can pull a mark far out, and the centre too.", "The shares of the highest filled and the lowest empty state are means over any states that are degenerate with them. Those within 0.3 eV can differ, since a flatter band nearby can outweigh that state.", "The rest of the states lies in shells that aren't named, such as most elements' outer s, or in no orbital, as between the atoms. Most metals' empty p shells aren't projected on, so their neighbours' counts and shares take in part of that weight.", "The empty d shell of Ba is projected on for the shares, and not for the counts.", "The d shells of Ba and Y are wide enough to take in part of the neighbours' states, so their weight in the filled states can be too high.", "These states are calculated without spin–orbit coupling, which would split Ba 5p.", "The remaining notes are on the crystal's structure and ground state.", "r²SCAN puts Cu's and Ag's filled d levels too high, so such a compound's gap is typically 0.6 to 1.1 eV too narrow, and can close."], "values": {"filled_shells": {"Ag 4d": {"electrons_per_atom": 9.8, "centre_eV": -3.77, "lower_mark_eV": -4.6, "upper_mark_eV": -1.3}, "Ba 5p": {"electrons_per_atom": 6.0, "centre_eV": -12.56, "lower_mark_eV": -13.3, "upper_mark_eV": -11.6}, "Y 4d": {"electrons_per_atom": 1.8, "centre_eV": null, "lower_mark_eV": null, "upper_mark_eV": -1.1}, "S 3p": {"electrons_per_atom": 5.0, "centre_eV": -2.19, "lower_mark_eV": -4.3, "upper_mark_eV": -0.7}}, "shares_within_0.3_eV_of_the_valence_band_top_percent": {"S 3p": 77, "Ag 4d": 18, "Ba 5d": 2, "Y 4d": 2, "the rest": 2}, "shares_within_0.3_eV_of_the_conduction_band_bottom_percent": {"Y 4d": 47, "Ba 5d": 36, "S 3p": 6, "Ag 4d": 3, "the rest": 7}, "shares_of_the_highest_filled_state_percent": {"S 3p": 80, "Ag 4d": 17, "Ba 5d": 1, "the rest": 1}, "shares_of_the_lowest_empty_state_percent": {"Y 4d": 46, "Ba 5d": 37, "S 3p": 5, "Ag 4d": 4, "the rest": 8}}, "structure": {"cell": {"a": 4.129, "b": 13.731, "c": 10.35}, "sites": [["Ag", "4c", 0, 0.4682, 0.25], ["Ba", "4c", 0, 0.7462, 0.25], ["Y", "4a", 0, 0, 0], ["S", "4c", 0, 0.076, 0.25], ["S", "8f", 0, 0.3666, 0.05]], "relaxed_in": "r²SCAN", "starting_structure": "a calculated one from the Open Quantum Materials Database"}, "ground_state": {"method": "r²SCAN", "program": "our DFT code", "energy_above_hull_meV_per_atom": 0, "magnetic_order": "none"}, "notes_on_the_results": {"notes": ["Part of Y 4d lies far down, among the s bands, which pull its lower mark down to −11.5 eV, and can pull its centre too, which comes out at −3.39 eV, so neither is given as a value.", "The highest energy at which Ba 5p holds most of the states is −12.28 eV, with no empty range between that and the next filled states.", "The remaining notes are on the crystal's structure and ground state.", "The crystal's relaxation began in space group Pnma with 24 atoms in the primitive cell, and ended within 0.03 Å of the higher symmetry of space group Cmcm."]}, "run_times": {"this_property": ["Our DFT code, r²SCAN single point with density of states, 2 runs (12 atoms, 147 k-points, 1,176-point k-mesh for the density of states): 29 to 36 s each on 16 vCPUs (AMD EPYC).", "Of these, the runs added for the analysis of the shells (methods run: r²SCAN) used 7.7 vCPU-minutes.", "Of these, the runs added for the analysis of the band edges (methods run: r²SCAN) used 9.6 vCPU-minutes.", "A calculation may also rest on runs that weren't added for it."]}}